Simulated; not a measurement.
{"step": "CNH* → CN* + H*", "face": "Cu(111)", "about": "Part of a network of reactions for the thermal atomic layer deposition of Cu on itself. The slab was cut from the crystal at rev-vdW-DF2's lattice (a = 3.608 Å), and is 6.2 Å thick, with its lowest 50% of atoms held. In rev-vdW-DF2's tests of this slab with Cl, CO and an adatom, a finer k-mesh than the energies' moved an energy of adsorption by up to 0.02 eV (1.4%), a wider cell (where the site was the same) by 0.03 eV (2.2%), and more held layers by 0.04 eV (3.0%), where the percentages are of those energies' mean size.", "method": "Plane-wave PAW DFT in our DFT code. rev-vdW-DF2 made the structures and vibrations, from starts that learned potentials proposed, and r²SCAN+rVV10, optB88-vdW and RPBE are single points on those structures. optB88-vdW is close kin to rev-vdW-DF2, so their agreement shows little, and RPBE has no dispersion, so it binds large fragments too weakly. A star marks what is adsorbed. Each fragment is alone in its cell on a clean face, where a film that grows is crowded and rough. Energies are electronic, with no zero-point energy unless they say so. The slab is Cu64, with its lowest 32 atoms held, in a cell of 0.90 nm² by 22.5 Å, with a dipole correction. Its k-mesh is 2×2 shifted for structures and 4×4 shifted for energies, which are extrapolated from a Gaussian smearing of 0.2 eV. Each energy had a search for lower electronic states. rev-vdW-DF2's also tested for a magnet, and the other methods have spin only where it found one. Wavenumbers are with the slab held still, so by the reduced mass the stretch of a bond to one of its atoms is too low, by up to about half where that atom is much the lighter. Reactants and products are each at their lowest found, and apart, from runs that aren't among those timed here. Atoms count as bonded within 1.22 times the sum of their covalent radii plus 0.1 Å, and hollows of different stacking aren't told apart.", "search": "The learned potential PET-MAD began 18 scans and 40 guesses with the bonds half made, and refined the lowest, which it also tried at 24 other places. Another learned potential climbed from 32 copies of the lowest tops. DFT tried 1 of the lowest paths, and a lower one may exist. Moves between sites and conformers are taken to be faster than the step. One calculator jumped between all these structures, which is the likely cause of any warning on its trajectory's energy.", "known_errors": ["Against 15 barriers of small molecules on Ru, Rh, Ir and NiAl, derived from measurements (three are those of functionals that match molecular beams, one of them RPBE), the mean absolute error was 0.41 eV (46% of the mean size) in rev-vdW-DF2, 0.50 (55%) in r²SCAN+rVV10, 0.35 (39%) in optB88-vdW and 0.16 (18%) in RPBE. On average rev-vdW-DF2 put the 7 from the gas 0.56 eV (77%) too low, the 5 splittings on the surface 0.29 eV (31%) too low and the 3 recombinations 0.28 eV (22%) too high. In rev-vdW-DF2, 29 differences between them of over 0.2 eV (0.87 on average) were 58% off, and 86% had the right sign. So rev-vdW-DF2 missed our pass mark (0.2 eV and 25%, with differences under 50% off and 85% right in sign). RPBE met it. Trends between faces are barely tested. No measured case had a halogen, a precursor or a large ligand, or was on Mo or a silicide.", "A random 162 steps were searched again on PET-MAD alone, about three times as hard and from another seed. In rev-vdW-DF2 its top was over 0.1 eV lower (about 14% of a typical barrier) in 24, and that much higher in 11. Only 10 of the lower ones were converged saddles that lead to the products, and those were at most 0.5 eV lower.", "As a test of the program alone, VASP made r²SCAN+rVV10 single points on the same structures for 1099 steps of smaller fragments without spin. Its barriers differed from our DFT code's by a mean 0.004 eV (0.6% of their mean size), and by at most 0.03."], "outcome": "The top is a saddle that was converged on DFT's forces, with a negative curvature along its mode. DFT relaxations from its two sides gave the structures before and after it. Those could stop at 0.05 eV/Å, so either may be a shelf and no true minimum.", "top_above_the_reactants_eV": {"rev-vdW-DF2": 0.97, "r²SCAN+rVV10": 0.87, "optB88-vdW": 0.99, "RPBE": 1.07, "range": "0.20 eV, 21% of their mean size (0.12 eV without RPBE)"}, "reaction_energy_eV": {"rev-vdW-DF2": -0.15, "r²SCAN+rVV10": -0.32, "optB88-vdW": -0.19, "RPBE": -0.16, "range": "0.17 eV, 83% of their mean size (0.17 eV without RPBE)", "signs": "agree"}, "rates": {"about": "By transition-state theory, at kT/h over the highest in free energy of the top and the two sides, with no tunnelling, diffusion or count of equivalent paths. Where two fragments meet, a constant is per site, and is to be multiplied by both coverages. The adsorbate's atoms vibrate harmonically on a rigid slab, with imaginary modes and those under 50 cm⁻¹ raised to that, which understates the entropy of what is loosely bound.", "°C": [200, 300, 400], "forward": {"rev-vdW-DF2_zero_point_change_to_the_top_eV": -0.16, "rev-vdW-DF2_prefactor_over_the_top_at_300_°C_per_s": "3.7e+12", "log10_rate_constant_per_s": {"rev-vdW-DF2": [3.9, 5.5, 6.6], "r²SCAN+rVV10": [5.0, 6.4, 7.3], "optB88-vdW": [3.8, 5.3, 6.4], "RPBE": [2.8, 4.6, 5.8], "range": [2.2, 1.8, 1.5], "range_without_RPBE": [1.2, 1.1, 0.9]}}, "backward": {"rev-vdW-DF2_zero_point_change_to_the_top_eV": -0.07, "rev-vdW-DF2_prefactor_over_the_top_at_300_°C_per_s": "3.4e+12", "log10_rate_constant_per_s": {"rev-vdW-DF2": [1.2, 3.3, 4.7], "r²SCAN+rVV10": [0.6, 2.7, 4.2], "optB88-vdW": [0.7, 2.8, 4.3], "RPBE": [0.0, 2.3, 3.8], "range": [1.2, 1.0, 0.9], "range_without_RPBE": [0.6, 0.6, 0.5]}}}, "in_rev-vdW-DF2": {"apart": {"CNH*": "C to 3 Cu", "CN*": "C to 3 Cu", "H*": "H to 3 Cu"}, "along_the_path": {"before": {"eV_against_the_top_on_the_structures_mesh": -0.96, "parting_N2–H3_Å": 1.02, "bonded": "C to 3 Cu"}, "top": {"eV_against_the_top_on_the_structures_mesh": 0.0, "parting_N2–H3_Å": 1.38, "bonded": "C to 3 Cu; H to 1 Cu"}, "after": {"eV_against_the_top_on_the_structures_mesh": -1.01, "parting_N2–H3_Å": 3.25, "bonded": "C to 3 Cu; H to 3 Cu"}}, "at_the_top": {"bonds_to_the_slab_Å": {"C1–Cu(s)": [1.91, 2.27, 2.34], "H3–Cu(s)": [1.84]}, "own_bonds_Å": {"C1–N2": 1.21}, "bader_charge_e": -0.51, "bader_charges_e": {"C1": 0.53, "N2": -1.16, "H3": 0.12}, "work_function_eV": {"clean": 5.02, "with_it": 5.21}, "d_band_centre_of_the_bonded_atoms_when_clean_eV": -2.44, "largest_move_of_a_slab_atom_Å": 0.13, "wavenumbers_cm-1": "1252i 89 142 236 323 350 448 949 1813", "structure_Å": "C1 0.00 0.00 1.57; N2 0.19 -1.03 2.16; H3 0.52 -2.13 1.38; Cu(s) -1.41 -1.00 -0.01; Cu(s) -0.08 1.24 0.12; Cu(s) 1.24 -1.05 -0.01; Cu(s) -0.06 -3.24 0.03"}}, "run_times": ["a search for a fragment's poses with the learned potential PET-MAD (67 atoms): 124 s on 16 vCPUs (AMD EPYC).", "a search for a step's saddles with the learned potential PET-MAD (67 atoms): 693 s on 16 vCPUs (Intel Xeon).", "rev-vdW-DF2 search for a saddle and its ends in our DFT code, with the learned potential PET-MAD choosing the steps (67 atoms): 401 s on 16 vCPUs (AMD EPYC).", "rev-vdW-DF2 relaxation of a slab in our DFT code (64 atoms): 33 s on 16 vCPUs (AMD EPYC).", "rev-vdW-DF2 single point on a slab in our DFT code, with a search for lower electronic states, 3 runs (64 to 67 atoms): 61 to 663 s each on 16 vCPUs (AMD EPYC, Intel Xeon).", "r²SCAN+rVV10 single point on a slab in our DFT code, with a search for lower electronic states, 2 runs (64 to 67 atoms): 156 to 454 s each on 16 vCPUs (AMD EPYC, Intel Xeon).", "optB88-vdW single point on a slab in our DFT code, with a search for lower electronic states, 2 runs (64 to 67 atoms): 51 to 60 s each on 16 vCPUs (AMD EPYC).", "RPBE single point on a slab in our DFT code, with a search for lower electronic states, 2 runs (64 to 67 atoms): 42 to 71 s each on 16 vCPUs (AMD EPYC, Intel Xeon).", "searches for saddles and their ends with a learned potential, and not DFT (67 atoms): 18 s on one shared H100.", "rev-vdW-DF2 force constants of an adsorbate by finite differences in our DFT code (67 atoms): 480 s on 16 vCPUs (Intel Xeon)."]}